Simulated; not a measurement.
{"formula": "HfVF6", "space_group": "Fm-3m", "property": "orbital make-up of the electronic states", "method": {"name": "r²SCAN+U (U = 1 eV on V), with Löwdin's projections of the states", "program": "our DFT code", "known_error": "In our tests on eleven compounds of Cr to Ni, VASP's U, which acts on other orbitals than our DFT code's, gave the d states 1 to 9 points more of the valence edge, in one made the lowest empty state another band's, and moved the d states' centre up by up to 0.4 eV and the anion's p down by up to 0.6 in the five where those were compared, while another choice of orbitals often changes a share by 10 to 60% of itself."}, "notes": ["Our DFT code projects the states on free atoms' orbitals, made orthogonal by Löwdin's method, and our own script averages over energy, so counts and shares are approximate.", "A shell's centre is the mean energy of the middle 80% of its filled states, over all its element's atoms, and its marks are the means around their 10% and 90% points. Its count includes its share of the bonds, so a formally empty shell has one too.", "What a shell has below the lowest energy that is counted, as in the 2s bands of N, O and F, is left out, so its count can be short.", "Energies are from the valence-band top, and states are counted down to −12 eV. A shell may have gaps between its marks, so its centre is a mean and needn't be a level. Weight in a distant band can pull a mark far out, and the centre too.", "The U lowers the filled states of the shell that it acts on and raises the empty ones, so these figures depend on its size.", "The shares of the highest filled and the lowest empty state are means over any states that are degenerate with them. Those within 0.3 eV can differ, since a flatter band nearby can outweigh that state.", "The rest of the states lies in shells that aren't named, such as most elements' outer s, or in no orbital, as between the atoms. At the lowest empty state it is so large that the named shells are a poor description. Most metals' empty p shells aren't projected on, so their neighbours' counts and shares take in part of that weight.", "These states are calculated without spin–orbit coupling, which would split Hf 5d.", "The remaining notes are on the crystal's structure and ground state.", "In our tests on five chlorides and bromides, the gap in r²SCAN with a U was up to 1.5 eV too narrow. We have tested no fluoride, whose gap may be several eV too narrow.", "r²SCAN+U can choose the wrong magnetic order, or give one to a crystal that really has none."], "values": {"filled_shells": {"Hf 5d": {"electrons_per_atom": 1.4, "centre_eV": -7.47, "lower_mark_eV": -8.4, "upper_mark_eV": -6.2}, "V 3d": {"electrons_per_atom": 3.3, "centre_eV": -0.69, "lower_mark_eV": -6.9, "upper_mark_eV": 0.0}, "F 2p": {"electrons_per_atom": 5.6, "centre_eV": -6.54, "lower_mark_eV": -8.1, "upper_mark_eV": -5.6}}, "shares_within_0.3_eV_of_the_valence_band_top_percent": {"V 3d": 92, "F 2p": 6, "Hf 5d": 2}, "shares_within_0.3_eV_of_the_conduction_band_bottom_percent": {"Hf 5d": 68, "F 2p": 12, "V 3d": 8, "the rest": 12}, "shares_of_the_highest_filled_state_percent": {"V 3d": 92, "F 2p": 8}, "shares_of_the_lowest_empty_state_percent": {"the rest": 100}}, "structure": {"cell": {"a": 8.143}, "sites": [["Hf", "4a", 0, 0, 0], ["V", "4b", 0.5, 0.5, 0.5], ["F", "24e", 0.2456, 0, 0]], "relaxed_in": "r²SCAN+U (U = 1 eV on V)", "starting_structure": "a measured one from the Crystallography Open Database"}, "ground_state": {"method": "r²SCAN+U", "program": "our DFT code", "energy_above_hull_meV_per_atom": 0, "magnetic_order": "antiferromagnetic"}, "run_times": {"this_property": ["Our DFT code, r²SCAN+U single point with density of states (16 atoms, 75 k-points, 700-point k-mesh for the density of states, spin-polarised): 61 s on 16 vCPUs (AMD EPYC)."]}}